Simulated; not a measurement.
{"formula": "CsCuMgF6", "space_group": "Imma", "property": "refractive index and optical absorption", "method": {"name": "r²SCAN by independent particles, moved to HSE06's gap, without excitons, local fields, phonons or spin–orbit coupling", "program": "dft", "known_error": "We have no test on magnets, and in our tests on 54 other crystals with direct gaps over 1.2 eV, it missed the refractive index measured below the gap by 3% on average."}, "notes": ["The onsets share the error of HSE06's gap. In our tests on 44 magnetic insulators of 3d metals, HSE06 missed the measured gap, mostly an edge of absorption, by 0.7 eV on average, and was usually too wide.", "Coordinates of k are in the reciprocal axes of the conventional cell.", "The remaining notes are on the crystal's structure and ground state.", "r²SCAN can choose the wrong magnetic order, or give one to a crystal that really has none."], "caution": "Some of these results are doubtful; see the notes after them.", "structure": {"cell": {"a": 7.201, "b": 7.209, "c": 10.2}, "sites": [["Cs", "4e", 0, 0.25, 0.6205], ["Cu", "4a", 0, 0, 0], ["Mg", "4c", 0.25, 0.25, 0.25], ["F", "4e", 0, 0.25, 0.3211], ["F", "4e", 0, 0.25, 0.941], ["F", "16j", 0.1864, 0.0481, 0.1233]], "relaxed_in": "r²SCAN", "starting_structure": "a calculated one from the Alexandria database"}, "values": {"refractive_index_at_long_wavelengths": 1.59, "electronic_permittivity": 2.54, "refractive_index_at_589_nm": 1.64, "refractive_index_at_589_nm_by_polarisation": {"along a": 1.62, "along b": 1.69, "along c": 1.61}, "birefringence_at_long_wavelengths": 0.057, "birefringence_at_589_nm": 0.08, "abbe_number": 17, "onset_of_direct_absorption_at_1_per_μm_eV": 3.64, "onset_above_band_gap_eV": 0.04, "onset_of_direct_absorption_at_10_per_μm_eV": 3.96, "direct_absorption_at_589_nm_per_μm": 0, "efficiency_of_an_ideal_solar_cell_0.5_μm_thick_by_direct_absorption_percent": 0.6}, "ground_state": {"method": "r²SCAN", "program": "dft", "energy_above_hull_meV_per_atom": 0, "magnetic_order": "antiferromagnetic"}, "notes_on_the_results": {"notes": ["Every transition is moved up by 1.90 eV, which makes the least direct gap 3.62 eV, as in HSE06. That is also its band gap, to within 0.02 eV.", "The transition across r²SCAN's least direct gap, at the zone-boundary point k = (0.5, 0.5, 0), is weak: its Kane energy 2|p|²/m is 0.02 eV, as a mean over polarisations (0.01 along a, 0.00 along b and 0.04 along c). No transition at that point up to 3.0 eV higher has a mean Kane energy of 1 eV.", "Some polarisation reaches 1 per μm at 3.62 eV, and at 3.93 eV all of them do, a spread of 0.31 eV. By axis, it is first reached at 3.66 eV along a, 3.85 eV along b and 3.62 eV along c. In between, the strongest absorption falls back to 1.7 per μm, at 3.80 eV.", "Up to 11 eV, the mean ε₂, smoothed by 0.1 eV, has peaks of 2.5 at 4.1 eV, 1.8 at 5.2 eV, 1.6 at 6.7 eV and 0.30 at 7.9 eV.", "The shift exceeds the gap that it corrects, so the strength of the absorption near the edge is uncertain. Where that absorption is strong, the index is uncertain too, even at long wavelengths. In a magnet one shift for all transitions is crude, and those within an ion's own shell, which colour many such crystals, are missing.", "The remaining notes are on the crystal's structure and ground state.", "Without a U, the gap in r²SCAN of a compound with moments on an open d shell can be several times too narrow."]}, "run_times": {"this_property": ["HSE06 single point with band energies (18 atoms, 3×3×3 k-mesh, bands at 5 k-points, spin-polarised): 51 s on 16 vCPUs (Intel Xeon).", "r²SCAN single point with independent-particle optics (18 atoms, 5×5×5 k-mesh, 136 bands, k·p interpolation between the k-points, spin-polarised): 46 s on 16 vCPUs (Intel Xeon).", "r²SCAN single point with independent-particle optics (18 atoms, 5×5×5 k-mesh, 1 k-point for the optics, 27 empty bands, spin-polarised): 47 s on 16 vCPUs (Intel Xeon).", "Together these used 38 vCPU-minutes."]}}